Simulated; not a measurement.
{"material": "amorphous Al₀.₈Mg₀.₂O₁.₄ on GaN", "family": "amorphous insulators on GaN and silicon carbide", "design": {"channel": "GaN", "host": "Al", "guest": "Mg", "share": 0.2, "nitrogen": 0}, "what": "one cell of amorphous Al₀.₈Mg₀.₂O₁.₄", "formula": "Al40Mg10O70", "method": "Quenched from the melt with the learned potential PET-MAD, which also gave the vibrations, and relaxed with its cell in r²SCAN (our DFT code). The gap with vibrations is from one snapshot, so its difference from the gap at rest is noisy. A gap is at Γ. It passes over one filled level for every 20 anions, and up to as many empty ones that are spread over fewer than ten atoms. Our DFT code is version 0.2.0, and VASP is version 6.6.1, in our patched build r10. PET-MAD gives forces in two ways, as the gradient of its energy and by a quicker direct prediction, which needn't agree with it. This cell was quenched with the gradient, and the glasses in the method's own check against measurements with the direct forces. The optical permittivity is from r²SCAN in VASP.", "check_against_measurements": {"summary": "Barriers for holes were compared with 18 photoemission values from three groups, mostly of simple oxides on GaN. A change of insulator within one group's values was 0.63 eV off, against 1.03 eV for predicting no change, but among the metal oxides alone it was hardly better than predicting no change. Barriers for electrons failed the same check (1.6 eV off, no better than no change), and oxynitrides, the interface's own dipole and the other properties are unchecked.", "properties": {"barrier for holes": {"bar": "missed, with an error in a change of 0.63 eV, where 0.5 was allowed and predicting no change gives 1.03", "least_change_taken_as_resolved": "0.65 eV"}}, "failed": {"barrier for electrons": "an error in a change of 1.63 eV, against a bar of 0.50 and 1.60 for predicting no change"}}, "known_limit": "Against 12 measured cases on GaN and SiC, ten of this method's conduction edges were within about 0.8 eV, as often high as low. MgO's was about 3 eV too low, and that of an oxide of Al and Ti 1.5 eV too high. So a change in the barrier for electrons between insulators was no better than predicting none.", "caveats": ["By our own rule, a cell is partly crystallised if its cations' strongest Bragg peak is over half a perfect crystal's. Glassy ones have 0.15 to 0.4 of it, and some lie between.", "The hybrid's gaps of these glasses can miss those of real films by about 2 eV either way. Silica's is 9.9 eV against a measured 8.9 (Afanas'ev and Stesmans, 2000), and MgO's barriers on GaN are 2.3 eV for holes and 0.1 for electrons, against a measured 1.2 and 2.8 (Supardan and colleagues, 2019)."], "quench_ps": 13.8, "partly_crystallised": false, "density_g_cm3": 2.888, "optical_permittivity_zz": 2.67, "gap_ev": {"r2scan": 4.036, "hse06": 5.091, "dielectric_dependent_pbe0": 7.052, "dielectric_dependent_pbe0_with_vibrations": 6.85}, "cations": {"Al": {"anions_around": 4.275, "median_bond_angstrom": 1.786}, "Mg": {"anions_around": 4.4, "median_bond_angstrom": 2.002}}, "largest_force_left_ev_angstrom": 0.014, "structure_from_learned_potential": {"lattice_angstrom": [[11.197, 0.0, 0.0], [0.0, 11.197, 0.0], [0.0, 0.0, 11.197]], "sites_fractional": [["Mg", 0.1223, 0.5378, 0.4705], ["Al", 0.1551, 0.9586, 0.138], ["Al", 0.1922, 0.7252, 0.6919], ["Al", 0.8708, 0.4249, 0.4512], ["Mg", 0.8262, 0.5495, 0.2263], ["O", 0.331, 0.8067, 0.3927], ["O", 0.0878, 0.4326, 0.9048], ["O", 0.9214, 0.2929, 0.0935], ["O", 0.0932, 0.1079, 0.5637], ["Al", 0.4325, 0.1423, 0.4793], ["O", 0.4558, 0.8972, 0.167], ["Al", 0.1418, 0.529, 0.0149], ["O", 0.3247, 0.6552, 0.6576], ["O", 0.087, 0.5107, 0.1655], ["Al", 0.6815, 0.1677, 0.859], ["Al", 0.079, 0.9383, 0.5559], ["O", 0.5111, 0.6387, 0.0865], ["Al", 0.0648, 0.6791, 0.1799], ["O", 0.0937, 0.262, 0.3273], ["Al", 0.5368, 0.7921, 0.0688], ["O", 0.1528, 0.2991, 0.1037], ["O", 0.6987, 0.1833, 0.4776], ["O", 0.5675, 0.7974, 0.3775], ["O", 0.6844, 0.2535, 0.2434], ["O", 0.0049, 0.0043, 0.1384], ["O", 0.7578, 0.6477, 0.9438], ["Al", 0.2118, 0.2232, 0.2313], ["O", 0.7358, 0.4633, 0.1148], ["Al", 0.417, 0.6144, 0.9636], ["O", 0.0919, 0.939, 0.4015], ["O", 0.1434, 0.4366, 0.6281], ["O", 0.459, 0.0452, 0.3556], ["Al", 0.8867, 0.3009, 0.6893], ["O", 0.5305, 0.5944, 0.5499], ["O", 0.7474, 0.2338, 0.7232], ["O", 0.263, 0.9671, 0.0204], ["O", 0.9133, 0.4175, 0.303], ["O", 0.2982, 0.5086, 0.0054], ["Al", 0.4538, 0.5627, 0.6874], ["Al", 0.3633, 0.1516, 0.8494], ["O", 0.2893, 0.4662, 0.4421], ["Mg", 0.0401, 0.7656, 0.8879], ["Mg", 0.8771, 0.6177, 0.6641], ["Al", 0.309, 0.8807, 0.8948], ["Al", 0.7656, 0.311, 0.1169], ["Mg", 0.9583, 0.957, 0.295], ["Al", 0.4489, 0.8871, 0.3279], ["Al", 0.7732, 0.0574, 0.422], ["Al", 0.9251, 0.0024, 0.0013], ["O", 0.5213, 0.1102, 0.606], ["O", 0.7701, 0.827, 0.7688], ["O", 0.9392, 0.5536, 0.5058], ["O", 0.513, 0.8362, 0.6575], ["Al", 0.0579, 0.0913, 0.7712], ["O", 0.3039, 0.2407, 0.5314], ["O", 0.4901, 0.2803, 0.4121], ["Al", 0.4033, 0.4027, 0.3536], ["Al", 0.811, 0.744, 0.0536], ["O", 0.4807, 0.3841, 0.0648], ["O", 0.7535, 0.6369, 0.3672], ["O", 0.8594, 0.8316, 0.3493], ["O", 0.9923, 0.2316, 0.7745], ["Al", 0.625, 0.5615, 0.4327], ["Al", 0.9044, 0.7007, 0.4268], ["O", 0.6854, 0.2657, 0.9852], ["Al", 0.3224, 0.3603, 0.0704], ["Al", 0.2403, 0.1283, 0.6121], ["O", 0.99, 0.96, 0.6916], ["O", 0.5102, 0.6055, 0.8327], ["O", 0.5324, 0.4902, 0.3204], ["O", 0.689, 0.7943, 0.1465], ["Mg", 0.591, 0.0996, 0.2413], ["O", 0.3849, 0.7679, 0.9641], ["Mg", 0.573, 0.4981, 0.1503], ["O", 0.0397, 0.0715, 0.9235], ["Al", 0.6559, 0.7022, 0.8217], ["Al", 0.3777, 0.0289, 0.1162], ["O", 0.7185, 0.593, 0.7259], ["Mg", 0.0421, 0.2614, 0.9584], ["Mg", 0.4434, 0.7469, 0.5287], ["O", 0.0602, 0.64, 0.7485], ["O", 0.3354, 0.2272, 0.9824], ["Al", 0.0232, 0.3626, 0.1996], ["O", 0.7715, 0.9987, 0.5691], ["Al", 0.1741, 0.8052, 0.3798], ["Al", 0.0638, 0.4782, 0.7574], ["O", 0.5174, 0.2039, 0.8527], ["Al", 0.461, 0.9761, 0.6764], ["O", 0.5031, 0.1184, 0.0955], ["Al", 0.7064, 0.823, 0.3042], ["O", 0.1507, 0.798, 0.5595], ["O", 0.2202, 0.1446, 0.7654], ["O", 0.904, 0.4485, 0.7441], ["O", 0.1064, 0.6793, 0.0194], ["Al", 0.6444, 0.3014, 0.3895], ["O", 0.1492, 0.8186, 0.2113], ["O", 0.9279, 0.3004, 0.5334], ["Al", 0.5183, 0.2482, 0.0046], ["O", 0.332, 0.0119, 0.5754], ["O", 0.9042, 0.8484, 0.9741], ["O", 0.9086, 0.6826, 0.1602], ["O", 0.7139, 0.4249, 0.4596], ["Al", 0.6761, 0.1184, 0.6279], ["O", 0.2504, 0.0728, 0.2102], ["O", 0.897, 0.7676, 0.5703], ["Al", 0.0148, 0.194, 0.4487], ["O", 0.3299, 0.3279, 0.2338], ["O", 0.3989, 0.4182, 0.6884], ["Al", 0.7081, 0.9317, 0.8667], ["O", 0.3936, 0.9965, 0.8232], ["O", 0.7051, 0.9879, 0.3022], ["O", 0.0686, 0.6757, 0.3597], ["Al", 0.2905, 0.3934, 0.5851], ["O", 0.6096, 0.8303, 0.9292], ["Mg", 0.7666, 0.4963, 0.8644], ["Al", 0.8458, 0.8881, 0.6496], ["O", 0.188, 0.8316, 0.8097], ["O", 0.7815, 0.0505, 0.9458], ["O", 0.6484, 0.0369, 0.7688], ["O", 0.9147, 0.0999, 0.3818]]}, "structure_after_r2scan": {"lattice_angstrom": [[10.996, -0.277, 0.129], [-0.277, 11.492, -0.067], [0.129, -0.067, 11.122]], "sites_fractional": [["Mg", 0.1365, 0.5545, 0.4842], ["Al", 0.1483, 0.9667, 0.1363], ["Al", 0.2007, 0.7084, 0.6966], ["Al", 0.8743, 0.4315, 0.4541], ["Mg", 0.8434, 0.5424, 0.2177], ["O", 0.3302, 0.8064, 0.3849], ["O", 0.0868, 0.4321, 0.9063], ["O", 0.9246, 0.29, 0.0938], ["O", 0.0771, 0.1438, 0.5801], ["Al", 0.4461, 0.1596, 0.4677], ["O", 0.4622, 0.905, 0.1685], ["Al", 0.1408, 0.5284, 0.0168], ["O", 0.3224, 0.6286, 0.6562], ["O", 0.0751, 0.5131, 0.1645], ["Al", 0.6777, 0.1614, 0.858], ["Al", 0.1185, 0.9145, 0.5785], ["O", 0.5122, 0.6432, 0.0866], ["Al", 0.066, 0.6848, 0.1777], ["O", 0.0926, 0.2681, 0.3286], ["Al", 0.5358, 0.7951, 0.0713], ["O", 0.1559, 0.3069, 0.1051], ["O", 0.6783, 0.1689, 0.4762], ["O", 0.5691, 0.8065, 0.3774], ["O", 0.6936, 0.2525, 0.2423], ["O", 0.9983, 0.0083, 0.142], ["O", 0.7641, 0.653, 0.9498], ["Al", 0.2119, 0.2292, 0.2301], ["O", 0.7476, 0.4607, 0.0972], ["Al", 0.4161, 0.6209, 0.9643], ["O", 0.0961, 0.9307, 0.4249], ["O", 0.1453, 0.4306, 0.6294], ["O", 0.4573, 0.0499, 0.3548], ["Al", 0.8762, 0.299, 0.6913], ["O", 0.5424, 0.5995, 0.5482], ["O", 0.7359, 0.2221, 0.7159], ["O", 0.2655, 0.9637, 0.0265], ["O", 0.908, 0.4111, 0.3034], ["O", 0.2998, 0.5105, 0.0082], ["Al", 0.4613, 0.5578, 0.6848], ["Al", 0.358, 0.1537, 0.849], ["O", 0.2968, 0.4654, 0.441], ["Mg", 0.0424, 0.7569, 0.8907], ["Mg", 0.8845, 0.6154, 0.6661], ["Al", 0.3098, 0.8776, 0.9004], ["Al", 0.7693, 0.3107, 0.111], ["Mg", 0.9693, 0.9585, 0.3102], ["Al", 0.4529, 0.8938, 0.3306], ["Al", 0.7723, 0.0565, 0.4256], ["Al", 0.9275, 0.0034, 0.9982], ["O", 0.4916, 0.0956, 0.6032], ["O", 0.7671, 0.8299, 0.7634], ["O", 0.9505, 0.5553, 0.5093], ["O", 0.4669, 0.8397, 0.6425], ["Al", 0.0503, 0.1039, 0.7603], ["O", 0.311, 0.2358, 0.52], ["O", 0.4993, 0.2921, 0.4037], ["Al", 0.4115, 0.4079, 0.3476], ["Al", 0.8158, 0.7523, 0.0572], ["O", 0.4887, 0.3896, 0.0548], ["O", 0.7695, 0.6194, 0.3674], ["O", 0.8571, 0.8321, 0.3537], ["O", 0.9753, 0.2332, 0.7832], ["Al", 0.6355, 0.5514, 0.4325], ["Al", 0.9052, 0.7007, 0.425], ["O", 0.6869, 0.2577, 0.9844], ["Al", 0.3253, 0.3656, 0.0666], ["Al", 0.2288, 0.1402, 0.6087], ["O", 0.0011, 0.9576, 0.6871], ["O", 0.5094, 0.6116, 0.8309], ["O", 0.5402, 0.5002, 0.3128], ["O", 0.6912, 0.8023, 0.1462], ["Mg", 0.6015, 0.099, 0.2311], ["O", 0.385, 0.7704, 0.971], ["Mg", 0.5827, 0.5072, 0.1393], ["O", 0.0436, 0.0772, 0.9173], ["Al", 0.6668, 0.6985, 0.8295], ["Al", 0.378, 0.0297, 0.1251], ["O", 0.7249, 0.5889, 0.7363], ["Mg", 0.0427, 0.2619, 0.9567], ["Mg", 0.4466, 0.7356, 0.5128], ["O", 0.0603, 0.6291, 0.7536], ["O", 0.3362, 0.232, 0.9832], ["Al", 0.024, 0.3617, 0.2022], ["O", 0.7655, 0.995, 0.5709], ["Al", 0.1718, 0.8058, 0.3755], ["Al", 0.0609, 0.4709, 0.7587], ["O", 0.5163, 0.201, 0.8507], ["Al", 0.412, 0.9691, 0.668], ["O", 0.5012, 0.1247, 0.0966], ["Al", 0.7083, 0.8372, 0.3007], ["O", 0.1562, 0.7658, 0.5595], ["O", 0.222, 0.1653, 0.7633], ["O", 0.8983, 0.4427, 0.749], ["O", 0.1154, 0.677, 0.0201], ["Al", 0.6578, 0.2949, 0.3902], ["O", 0.1402, 0.8321, 0.2121], ["O", 0.9158, 0.3065, 0.5334], ["Al", 0.5153, 0.2505, 0.0023], ["O", 0.2632, 0.9932, 0.6011], ["O", 0.9164, 0.8505, 0.9741], ["O", 0.909, 0.6877, 0.1587], ["O", 0.7133, 0.4191, 0.4664], ["Al", 0.6563, 0.1028, 0.6304], ["O", 0.2452, 0.081, 0.2104], ["O", 0.8956, 0.7619, 0.5712], ["Al", 0.0098, 0.2057, 0.4558], ["O", 0.3366, 0.3319, 0.2302], ["O", 0.4124, 0.4121, 0.6766], ["Al", 0.7022, 0.9312, 0.8604], ["O", 0.3772, 0.0002, 0.8227], ["O", 0.7086, 0.9931, 0.2988], ["O", 0.0682, 0.6775, 0.3514], ["Al", 0.2936, 0.3917, 0.5819], ["O", 0.6123, 0.8246, 0.9302], ["Mg", 0.7734, 0.4989, 0.8803], ["Al", 0.8519, 0.8878, 0.6415], ["O", 0.1952, 0.8181, 0.8087], ["O", 0.782, 0.044, 0.943], ["O", 0.636, 0.0312, 0.7722], ["O", 0.9178, 0.1008, 0.3875]]}, "run_times": ["r²SCAN and HSE06 on the channel's crystal in our DFT code (4 atoms): 11 s on 16 vCPUs (Intel Xeon).", "melt and quench of the insulator on the channel with PET-MAD, 10 runs (309 atoms): 1,320 to 1,928 s each on 16 vCPUs (AMD EPYC).", "r²SCAN relaxation of the stack in our DFT code, 10 runs (399 atoms): 326 to 770 s each on 16 vCPUs (AMD EPYC, Intel Xeon).", "melt, quench and vibrations of the glass with PET-MAD, on its energy's gradient, 6 runs (120 atoms): 5,809 to 6,019 s each on 4 vCPUs (AMD EPYC).", "r²SCAN relaxation of the glass in our DFT code, 6 runs (120 atoms): 62 to 354 s each on 16 vCPUs (AMD EPYC, Intel Xeon).", "levels of the glass in our DFT code, once with HSE06 and twice with dielectric-dependent PBE0, 6 runs (120 atoms): 157 to 385 s each on 16 vCPUs (AMD EPYC, Intel Xeon)."]}